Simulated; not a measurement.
{"material": "amorphous Al₉₅Si₅ oxynitride with 23% N", "family": "amorphous high-κ oxides", "design": {"base": "Al", "second": "Si", "second_percent": 5, "third": null, "third_percent": 0, "fourth": null, "fourth_percent": 0, "nitrogen": 23}, "nominal_atomic_percent": {"Al": 40.12, "N": 13.29, "O": 44.48, "Si": 2.11}, "method": "The learned potential PET-MAD-S 1.6 cooled 6 melts of about 98 atoms (starting temperature 3500 to 4300 K) at 78 to 94 K/ps, with its pressure corrected to DFT's, to 45% of their starting temperature, and then to 300 K in a few ps. r²SCAN+rVV10 then relaxed each glass's atoms and volume at 0 K. Springs kept the hot anions from pairing. So fast a quench leaves more disorder than a real glass has, and the composition may really crystallise or unmix. VASP then calculated the cells in r²SCAN+rVV10 at one k-point, without spin. A cell counts as relaxed if no force is over 0.15 eV/Å. A learned potential proposes how the ions follow a strain or a field, and directions in which it slides are pinned. That can leave one cell's modulus a fifth too high. The moduli are Voigt's averages, an upper bound. Neighbours are counted within 1.32 times the cation's usual distance to its three nearest anions, and their means are over the cations. The mean bond length averages each kind of bond's median. The formation energy is from the elements' crystals and molecules, whose runs had their own cutoff and k-meshes, with no correction. The electrons' responses are plain r²SCAN's. The spectrum is of independent electrons on a finer mesh, with the empty bands raised by HSE06's shift. Tauc's line is fitted where α is 30,000 to 200,000 per cm, and no gap is given where it ends well below the cells' lowest transitions. The index is at 633 nm, from ε∞ in a finite field, with that spectrum's dispersion.", "check_against_measurements": {"summary": "Against measurements on dense films and bulk glasses of oxides and oxynitrides, this method's mean error, and its root-mean-square error in a change, were: density 1% low and 5% (45 cases); Young's modulus 18% low and 21% (29 cases); index 1% high and 3% (34 cases); dielectric constant κ 3% low and 37% (76 cases); Tauc gap 13% low and 23% (31 cases, and 1 with no value). Over amorphous materials of all sorts, they were 1% high and 2% for 50 bond lengths, and 1% high and 13% for 53 coordination numbers. No formation energy or thermal conductivity was compared.", "properties": {"density": {"bar": "met", "least_change_taken_as_resolved": "12%"}, "Young's modulus": {"bar": "missed, with an error in a change of 21% (23% among films), against a bar of 11% and 64% for predicting no change", "least_change_taken_as_resolved": "26%"}, "refractive index": {"bar": "missed, with an error in a change of 4.1% among films, against a bar of 3.5% and 19% for predicting no change", "least_change_taken_as_resolved": "7%"}, "dielectric constant κ": {"bar": "missed, with an error in a change of 37% (45% among films), against a bar of 15% and 90% for predicting no change", "least_change_taken_as_resolved": "57%"}, "Tauc gap": {"bar": "missed, with an error in a change of 23%, against a bar of 9% and 39% for predicting no change", "least_change_taken_as_resolved": "26%"}, "mean bond length": {"bar": "missed, with an error in a change of 2.7% among films, against a bar of 2% and 22% for predicting no change", "least_change_taken_as_resolved": "4%"}, "mean coordination number": {"bar": "missed, with an error in a change of 13% (15% among films), against a bar of 10% and 69% for predicting no change", "least_change_taken_as_resolved": "17%"}}}, "density_g_per_cm3": {"mean": 3.097, "standard_error": 0.016, "cells": 6}, "youngs_modulus_gpa": {"mean": 173.24, "standard_error": 8.332, "cells": 6}, "refractive_index": {"mean": 1.764, "standard_error": 0.004, "cells": 4}, "static_dielectric_constant": {"mean": 8.97, "standard_error": 0.316, "cells": 4}, "tauc_gap_ev": {"mean": 4.837, "standard_error": 0.084, "cells": 4}, "mean_coordination": {"mean": 4.355, "standard_error": 0.023, "cells": 6}, "mean_bond_length_angstrom": {"mean": 1.822, "standard_error": 0.002, "cells": 6}, "formation_energy_ev_per_atom": {"mean": -2.727, "standard_error": 0.01, "cells": 6}, "reuss_lower_bound_on_youngs_modulus_gpa": 163.773, "neighbours": {"Al": {"N": {"number": 1.186, "median_distance_angstrom": 1.873}, "O": {"number": 3.186, "median_distance_angstrom": 1.813}}, "N": {"Al": {"number": 3.59, "median_distance_angstrom": 1.873}, "Si": {"number": 0.218, "median_distance_angstrom": 1.699}}, "O": {"Al": {"number": 2.881, "median_distance_angstrom": 1.813}, "Si": {"number": 0.119, "median_distance_angstrom": 1.651}}, "Si": {"N": {"number": 1.417, "median_distance_angstrom": 1.699}, "O": {"number": 2.583, "median_distance_angstrom": 1.651}}}, "spectrum": {"note": "Near and below the gap it includes the defect states that so fast a quench leaves.", "photon_energy_ev": [3.8, 4.3, 4.8, 5.3, 5.8, 6.3, 6.8, 7.3, 7.8], "epsilon_2": [0.0, 0.026, 0.024, 0.11, 0.203, 0.425, 0.664, 0.906, 1.144]}, "notes_on_the_results": {"remarks": ["HSE06's highest filled and lowest empty levels at Γ, which may be a defect's, lie 4.27, 4.31, 4.16, 4.26 eV apart in the cells. It puts the six levels on each side of the gap 0.95 eV further apart, on average, than r²SCAN does.", "Tauc's line is fitted to the cells' mean r²SCAN spectrum of independent electrons, raised by that much, where α is 30,000 to 200,000 cm⁻¹. α first reaches 10,000 cm⁻¹ at 5.15 eV and 100,000 cm⁻¹ at 6.70 eV.", "The cells' own indices are 1.776, 1.759, 1.763, 1.759, and those cells' mean density is 3.082 g/cm³."]}, "run_times": ["melt and quench on the learned potential PET-MAD-S 1.6 (with VASP's single points, to correct its pressure), 6 runs (97 to 102 atoms): 5,047 to 8,960 s each on 4 vCPUs (AMD EPYC, Intel Xeon).", "r²SCAN+rVV10 relaxation in VASP, 6 runs (97 to 102 atoms): 198 to 331 s each on 16 vCPUs (AMD EPYC, Intel Xeon).", "r²SCAN response to a field in VASP, 4 runs (97 to 102 atoms): 480 to 794 s each on 16 vCPUs (AMD EPYC, Intel Xeon).", "r²SCAN+rVV10 force constants in VASP, 4 runs (97 to 102 atoms): 273 to 599 s each on 16 vCPUs (AMD EPYC, Intel Xeon).", "r²SCAN+rVV10 elastic constants in VASP, 6 runs (97 to 102 atoms): 504 to 817 s each on 16 vCPUs (AMD EPYC, Intel Xeon).", "HSE06 levels in VASP, 4 runs (97 to 102 atoms): 71 to 118 s each on 16 vCPUs (AMD EPYC, Intel Xeon).", "r²SCAN optical spectrum in VASP, 4 runs (97 to 102 atoms): 340 to 573 s each on 16 vCPUs (AMD EPYC, Intel Xeon)."]}